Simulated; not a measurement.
{"formula": "Pd2RhS4", "space_group": "Imma", "property": "optical response and colour of a metal", "method": {"name": "r²SCAN", "program": "dft", "known_error": "In our tests on 21 metals, its reflectance near 633 nm missed the measured one by 4 percentage points in the median, but by 19 to 28 in copper, TiN and AuAl₂, and in an earlier test by 38 in VN."}, "notes": ["The spectrum is that of independent particles, without local fields or spin–orbit coupling. The free electrons' damping isn't calculated, but taken as 0.1 eV. The transitions between bands are smeared by 0.1 eV, and their lifetimes, which would smooth peaks and dips, are left out.", "A reflectance is a flat surface's at normal incidence, and the colour is that of its mirror reflection in daylight. They and ε are means over polarisations. The film is free-standing and has that mean ε, and the sunlight is AM1.5G. The sphere is far smaller than the wavelength, and a value for a range is a mean over photon energy. The dip is the lowest clear local minimum from 390 to 750 nm, and its place is only rough.", "The lowest plasmon is taken as the first energy at which ε₁ rises through zero with an ε₂ under 2, or under 5 if that zero is sharp. The strongest peak of energy loss can lie far higher. Over 8 eV ε₁ often grazes zero, so the plasmon can be many eV wide, and another zero could have counted. Its energy hasn't been tested against measurement."], "structure": {"cell": {"a": 7.02, "b": 7.088, "c": 9.959}, "sites": [["Pd", "4a", 0, 0, 0], ["Pd", "4e", 0, 0.25, 0.6268], ["Rh", "4c", 0.25, 0.25, 0.25], ["S", "8h", 0, 0.0256, 0.2413], ["S", "8i", 0.2322, 0.25, 0.0122]], "relaxed_in": "r²SCAN", "starting_structure": "a guess, made by putting other elements into another crystal's structure, and relaxing or resizing it with learned potentials"}, "values": {"unscreened_plasma_energy_of_free_electrons_eV": 2.51, "least_unscreened_plasma_energy_over_polarisations_eV": 2.36, "polarisation_of_plasmon_and_onset": "along a", "lowest_plasmon_eV": 20.37, "interband_onset_eV": null, "reflectance_percent": {"450 nm": 45, "550 nm": 46, "633 nm": 46, "650 nm": 47}, "permittivity_at_633_nm": {"ε1": 4.3, "ε2": 16}, "dip_in_reflectance": {"wavelength_nm": 420, "reflectance_percent": 42}, "interband_ε2": {"0.5 eV": 22, "0.75 eV": 20, "1 eV": 22, "1.25 eV": 25, "1.5 eV": 20, "2 eV": 16, "3 eV": 12, "5 eV": 3.2}, "colour_CIELAB": {"L*": 74, "a*": -2, "b*": 1, "C*": 2}, "sunlight_absorbed_by_an_opaque_piece_percent": 51, "daylight_through_a_10_nm_film_percent": 28, "width_of_hyperbolic_range_eV": 0.0, "absorption_of_a_small_sphere_in_water_um2_per_um3": {"400 to 700 nm": 16, "700 to 1350 nm": 5.3}, "mean_interband_ε2_from_800_to_2500_nm": 21}, "ground_state": {"method": "r²SCAN", "program": "dft", "energy_above_hull_meV_per_atom": 69, "magnetic_order": "none"}, "notes_on_the_results": {"notes": ["The free electrons' plasma energy is 2.51 eV (2.7 along a, 2.4 along b and 2.4 along c). The plasmon is given for light polarised along a, where the crystal conducts best. That polarisation's ε₁ first rises through zero at 0.58 eV, but with an ε₂ of 24 that is too damped to count as a plasmon. The lowest zero that is sharp, or has little loss, is the plasmon at 20.37 eV. By axis, the lowest plasmons are: none under 8 eV (a zero at 0.58 eV is too damped) along a, 4.98 eV (a zero at 0.53 eV is too damped) along b and 5.01 eV (a zero at 0.56 eV is too damped) along c.", "Up to 8 eV, the mean ε₂ of the transitions between bands has local peaks of 25 at 1.2 eV and 4.3 at 5.4 eV. For light polarised along a, the ε₂ of the transitions between bands is already over 1 at 0.3 eV, the lowest energy that is looked at, so no onset is given. A clear window, in which it stays under 1 just above the plasmon, is looked for only where the plasmon lies under 5 eV.", "At 633 nm, depending on the polarisation, it reflects 49% along a, 47% along b and 43% along c, a contrast of 6 points.", "Between 0.5 and 5 eV, a small sphere of it in water absorbs with its most prominent peak at 4.76 eV, where its cross-section for each volume is 103 μm² per μm³ and ε is −2.0 + 3.8i for the polarisation that absorbs most. The sphere's plasmon needs ε₁ near −3.5 and a small ε₂.", "From 2.47 eV to 2.97 eV, ε₁ is negative for one polarisation and positive for another, and that is the widest of several such stretches. But to count as hyperbolic it has to be larger in size than ε₂ in both, and no such range is 0.05 eV wide. Within that stretch it comes nearest at 2.64 eV, where ε is −1.6 + 13i along a, 1.6 + 13i along b and 0.87 + 15i along c."]}, "run_times": {"this_property": ["r²SCAN single point with independent-particle optics (14 atoms, 6×6×6 k-mesh, 181 bands, k·p interpolation between the k-points): 2.4 min on 4 vCPUs (Intel Xeon)."]}}